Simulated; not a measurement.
{"formula": "TlOF", "space_group": "Pnma", "property": "band gap", "method": {"name": "HSE06, without phonons or spin–orbit coupling, but for the values that name the coupling", "program": "dft", "known_error": "In our tests on 150 semiconductors to which it gave 1 to 4 eV, HSE06 missed the measured gap by 0.3 eV on average, and was up to about 1 eV too narrow in ionic ones."}, "notes": ["HSE06's band edges were sought on its k-mesh, at points where the ground state's bands lie at or near their edges, and where its own levels pointed to a narrower gap. So a place that symmetry doesn't fix is usually taken from those bands, and is only rough.", "The change that spin–orbit coupling makes to the gap is from HSE06 made self-consistent with it.", "Coordinates of k are in the reciprocal axes of the conventional cell."], "values": {"band_gap_eV": 1.64, "gap_type": "indirect", "valence_top_at": "near k = (0.03, 0.48, 0.12)", "conduction_bottom_at": "Γ", "least_direct_gap_eV": 2.02, "least_direct_gap_at": "Γ", "band_gap_with_spin_orbit_eV": 1.65, "least_direct_gap_with_spin_orbit_eV": 2.03}, "structure": {"cell": {"a": 7.149, "b": 4.07, "c": 5.545}, "sites": [["Tl", "4c", 0.1331, 0.25, 0.2082], ["O", "4c", 0.3628, 0.25, 0.4481], ["F", "4c", 0.3996, 0.25, 0.9367]], "relaxed_in": "r²SCAN", "starting_structure": "a calculated one from the Open Quantum Materials Database"}, "ground_state": {"method": "r²SCAN", "program": "dft", "energy_above_hull_meV_per_atom": 0, "band_gap_eV": 0.83, "band_gap_with_spin_orbit_eV": 0.84, "magnetic_order": "none"}, "run_times": {"this_property": ["HSE06 single point with band energies, 2 runs (12 atoms): 7 s (24 k-points, bands at 1 k-point) and 23 s (108 k-points, bands at 8 k-points) on 16 vCPUs (Intel Xeon).", "HSE06+SOC single point with band energies (12 atoms, 24 k-points, bands at 1 k-point): 58 s on 16 vCPUs (Intel Xeon).", "Together these used 23 vCPU-minutes."]}}